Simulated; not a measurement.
{"material": "amorphous SiO₂/largely crystalline HfO₂ with an oxide layer of 50% Nb and 50% Ta", "family": "dipole layers between amorphous silica and largely crystalline hafnia", "design": {"dopant": "Nb", "codopant": "Ta", "share": 50}, "added_cations_1e14_per_cm2": {"Nb": 3.63, "Ta": 3.63}, "method": "Learned potentials made this structure. NEP89 quenched the two films, and PET-MAD relaxed them, and then, with every mass set to 25 u, melted the middle of the stack at 5000 K, held it at 3200 K for 4.5 ps, cooled it to 1400 K in 9 ps and then to 100 K, and relaxed it. r²SCAN at 500 eV (PAW, Γ point, dipole correction) then relaxed it for up to 12 steps, towards 0.12 eV/Å. Atoms tagged 0 stayed where the potentials put them, and those tagged 2 moved as one body. The undoped stacks' and crystalline oxides' values were calculated beforehand in the DFT code, with the same PAW files. A threshold shift is the vacuum step of a blank, which is the same stack with a layer of HfO₂, less this stack's.", "check_against_measurements": "This method missed its check: for six elements, differences between mean shifts were 0.32 V off, where 0.25 was allowed and predicting no change gives 0.44. That supports a large change's direction, and not its size. The other quantities are unchecked. No measured shift was compared for Nb.", "limits": "There is no silicon channel, gate metal or fixed charge, and the layer was put at the interface by hand. The potentials have no explicit long-range electrostatics. PET-MAD's energies favour large dipoles more than r²SCAN's do, so it probably exaggerates differences between layers. The slab's free faces can set its gap. The melt's height is fixed by an assumed volume for each oxide, which the added thickness mostly repeats.", "note": "This is one small glass. Its step scatters from glass to glass by 0.6 to 1.2 V, depending on the layer, so only the mean of many is a prediction. A state's shares are as the DFT code divides it among the atoms, and another division would give other shares.", "zero_of_the_shifts": "The blank only adds HfO₂ to HfO₂, which should shift nothing, yet its vacuum step lies 0.26 ± 0.05 V from that of the stack with no layer, for an unknown cause. So the zero of these shifts is unsure by about that much, and those from the blank were mostly more negative than the measured ones. This layer's mean shift is negative from the blank and positive from the stack with no layer, so the calculation doesn't show which way it moves a threshold.", "threshold_shift_of_all_cells_V": {"mean": -0.201, "standard_error": 0.067, "cells": 128, "mean_from_the_stack_with_no_layer": 0.063}, "r2SCAN": {"vacuum_step_hafnia_less_silica_eV": -0.5, "slab_gap_eV": 2.958, "highest_filled_state_shares": {"Si": 0.0, "O": 0.95, "Hf": 0.05, "Nb": 0.0, "Ta": 0.0}, "lowest_empty_state_shares": {"Si": 0.01, "O": 0.33, "Hf": 0.02, "Nb": 0.45, "Ta": 0.19}, "threshold_shift_V": -1.475, "largest_force_left_eV_per_angstrom": 0.116, "dopants": {"Nb": {"effective_coordination_number": 4.46, "oxygen_bond_angstrom": 1.91, "share_of_its_oxygens_on_Si": 0.21, "share_of_its_oxygens_on_Hf": 0.68}, "Ta": {"effective_coordination_number": 4.86, "oxygen_bond_angstrom": 1.933, "share_of_its_oxygens_on_Si": 0.11, "share_of_its_oxygens_on_Hf": 0.72}}, "Si_O_Si_bridges": 44, "oxygens_on_one_Si": 8, "O_O_bonds": 0}, "structure_from_the_learned_potentials": {"cell_angstrom": [10.5, 10.5, 30.0], "elements": "Si Si O O O Si O Si Si O O Si O O Si O O O O O O Si O O Si Si Si Si O O O Si O O O O Si O Si O O O O O Si O O O Si O O Si O Si O O Si O O O Si O Si O O O O O Si O Si O O O O Hf O Hf O Hf O O Hf O Hf Hf O O Hf O O O Hf O Hf O Hf O O O Hf O Hf O Hf Hf O Hf O O O O O O O O O O O O Hf O O O O Hf Hf O O Hf O O O Hf Hf Hf O Hf O O Hf O O O O O O O O Nb O Nb O Ta O O Nb O O Nb O O Ta O O O Ta Ta O O O O", "tags": "0110110001000111101101101011110110011101111111001001001110100000110001002121111122221222211212122111112211122121112121212212121212222122211122111111111111111111111111111111", "positions_angstrom": [[5.265, 9.789, 6.319], [7.504, 5.8, 9.377], [0.892, 6.0, 13.566], [4.364, 3.748, 6.724], [4.297, 6.627, 11.943], [0.626, 4.504, 13.047], [2.082, 4.79, 7.374], [4.171, 7.804, 8.332], [0.012, 1.104, 7.046], [3.47, 9.169, 11.959], [4.382, 6.175, 8.052], [0.307, 8.926, 6.054], [2.952, 1.602, 7.529], [8.914, 1.801, 13.05], [10.012, 9.152, 11.074], [5.9, 3.112, 13.455], [6.362, 5.963, 13.066], [5.263, 8.869, 7.696], [9.143, 2.709, 10.535], [9.996, 8.087, 12.329], [6.665, 4.502, 8.844], [3.342, 7.705, 11.306], [1.801, 2.935, 9.256], [0.81, 10.486, 6.158], [8.598, 1.305, 14.541], [8.231, 9.89, 6.291], [0.901, 7.4, 12.775], [5.682, 5.911, 11.567], [0.753, 1.96, 11.654], [1.06, 9.589, 10.986], [0.596, 0.721, 8.544], [5.278, 2.191, 12.304], [7.107, 5.033, 15.709], [3.448, 6.298, 5.683], [4.139, 8.991, 5.393], [9.256, 0.077, 11.226], [2.423, 10.292, 11.469], [6.239, 2.268, 10.975], [2.056, 1.378, 8.862], [1.834, 7.15, 11.464], [9.392, 8.322, 9.846], [2.553, 6.866, 16.886], [6.511, 6.68, 10.359], [3.711, 2.541, 11.886], [9.755, 4.209, 10.326], [2.361, 0.666, 12.855], [1.498, 8.148, 5.263], [10.365, 4.466, 8.851], [9.653, 1.603, 11.616], [6.758, 9.815, 5.632], [2.825, 8.132, 7.474], [5.888, 3.396, 9.824], [8.307, 6.558, 8.144], [2.994, 7.885, 5.866], [3.844, 8.031, 9.835], [2.817, 0.612, 10.088], [2.208, 2.23, 12.438], [8.932, 0.849, 6.683], [8.564, 5.268, 10.478], [9.318, 9.075, 5.365], [3.603, 5.219, 6.944], [0.397, 2.699, 6.935], [4.455, 2.186, 7.33], [5.073, 0.924, 6.493], [5.248, 4.498, 10.885], [0.32, 4.582, 11.475], [5.297, 2.321, 8.729], [10.45, 8.149, 7.473], [1.056, 3.74, 8.044], [1.879, 3.513, 13.356], [9.045, 8.014, 8.302], [8.076, 9.159, 7.724], [2.064, 5.662, 24.677], [9.072, 4.09, 17.528], [9.06, 5.662, 24.674], [0.464, 3.029, 20.636], [7.277, 7.32, 19.03], [3.698, 7.759, 20.647], [2.778, 10.17, 18.72], [6.985, 0.484, 20.672], [9.053, 2.852, 24.733], [2.059, 0.411, 24.683], [0.311, 1.703, 24.311], [0.315, 0.45, 22.728], [8.47, 2.213, 17.826], [9.066, 9.541, 23.214], [9.065, 0.413, 24.685], [0.31, 3.176, 22.925], [3.812, 6.952, 24.309], [6.162, 8.829, 14.418], [0.925, 8.945, 16.358], [5.561, 8.102, 24.736], [6.985, 5.935, 20.668], [5.557, 0.411, 24.67], [5.901, 3.212, 15.442], [7.32, 0.444, 22.727], [2.063, 4.289, 23.206], [9.4, 4.348, 21.035], [9.621, 6.046, 16.014], [2.549, 9.368, 21.102], [2.361, 5.268, 18.132], [0.035, 9.294, 19.038], [9.057, 4.287, 23.208], [7.298, 5.698, 22.727], [0.226, 5.944, 20.486], [3.73, 0.582, 20.534], [9.933, 4.034, 14.001], [5.555, 4.291, 23.21], [2.064, 2.854, 24.734], [6.981, 4.891, 18.855], [2.062, 8.104, 24.735], [8.762, 9.755, 21.032], [1.843, 4.284, 21.199], [4.329, 1.654, 18.725], [7.316, 8.422, 22.924], [5.79, 4.347, 21.043], [5.557, 5.66, 24.688], [8.974, 7.147, 21.023], [3.8, 0.442, 22.722], [6.165, 7.129, 16.652], [5.562, 9.533, 23.206], [5.554, 2.852, 24.734], [9.74, 6.69, 18.789], [3.813, 8.418, 22.916], [5.336, 9.742, 20.996], [3.807, 1.702, 24.303], [8.057, 6.0, 17.462], [3.809, 3.166, 22.909], [4.078, 7.252, 14.695], [7.311, 6.951, 24.311], [0.315, 8.422, 22.914], [0.316, 5.699, 22.722], [7.304, 3.172, 22.915], [5.614, 3.274, 19.308], [0.315, 6.955, 24.305], [2.063, 9.54, 23.208], [3.816, 5.695, 22.725], [3.603, 0.792, 17.114], [1.619, 1.246, 17.156], [0.728, 4.466, 19.114], [7.307, 1.705, 24.305], [9.067, 8.102, 24.737], [6.564, 2.694, 17.318], [4.65, 4.798, 15.241], [9.248, 10.296, 14.688], [1.598, 8.328, 13.894], [7.318, 9.752, 19.0], [5.55, 10.1, 16.89], [4.566, 8.206, 18.814], [9.67, 9.416, 16.31], [7.01, 1.134, 14.934], [8.888, 8.448, 19.607], [1.797, 1.427, 20.292], [0.984, 0.453, 18.737], [7.518, 2.077, 19.594], [4.014, 4.363, 18.53], [10.149, 4.318, 15.891], [2.176, 6.626, 19.863], [10.151, 1.884, 19.139], [5.438, 10.4, 14.672], [9.076, 2.358, 15.7], [4.464, 1.783, 15.598], [5.722, 6.237, 14.87], [9.446, 0.387, 17.357], [8.4, 8.265, 17.026], [5.247, 0.653, 12.941], [6.088, 8.6, 17.902], [2.608, 8.111, 15.484], [5.476, 7.044, 21.042], [1.369, 4.323, 16.494], [5.375, 1.774, 20.878], [3.544, 9.775, 15.529]]}, "structure_after_r2SCAN": {"cell_angstrom": [10.5, 10.5, 30.0], "elements": "Si Si O O O Si O Si Si O O Si O O Si O O O O O O Si O O Si Si Si Si O O O Si O O O O Si O Si O O O O O Si O O O Si O O Si O Si O O Si O O O Si O Si O O O O O Si O Si O O O O Hf O Hf O Hf O O Hf O Hf Hf O O Hf O O O Hf O Hf O Hf O O O Hf O Hf O Hf Hf O Hf O O O O O O O O O O O O Hf O O O O Hf Hf O O Hf O O O Hf Hf Hf O Hf O O Hf O O O O O O O O Nb O Nb O Ta O O Nb O O Nb O O Ta O O O Ta Ta O O O O", "tags": "0110110001000111101101101011110110011101111111001001001110100000110001002121111122221222211212122111112211122121112121212212121212222122211122111111111111111111111111111111", "positions_angstrom": [[5.265, 9.789, 6.319], [7.501, 5.802, 9.374], [0.947, 6.026, 13.56], [4.364, 3.748, 6.724], [4.291, 6.63, 11.928], [0.625, 4.535, 13.047], [2.082, 4.79, 7.374], [4.171, 7.804, 8.332], [0.012, 1.104, 7.046], [3.475, 9.184, 11.953], [4.382, 6.175, 8.052], [0.307, 8.926, 6.054], [2.952, 1.602, 7.529], [8.888, 1.881, 13.03], [10.004, 9.166, 11.08], [5.88, 3.204, 13.413], [6.387, 6.053, 13.04], [5.263, 8.869, 7.696], [9.15, 2.716, 10.513], [9.986, 8.086, 12.319], [6.665, 4.502, 8.844], [3.343, 7.719, 11.304], [1.806, 2.936, 9.25], [0.81, 10.486, 6.158], [8.562, 1.43, 14.535], [8.231, 9.89, 6.291], [0.903, 7.428, 12.775], [5.692, 5.94, 11.56], [0.742, 1.964, 11.65], [1.056, 9.604, 10.994], [0.596, 0.721, 8.544], [5.253, 2.256, 12.291], [7.07, 5.143, 15.666], [3.448, 6.298, 5.683], [4.139, 8.991, 5.393], [9.251, 0.09, 11.247], [2.424, 10.305, 11.469], [6.228, 2.289, 10.97], [2.056, 1.378, 8.862], [1.834, 7.179, 11.463], [9.395, 8.343, 9.841], [2.512, 7.017, 16.886], [6.51, 6.698, 10.335], [3.684, 2.596, 11.864], [9.757, 4.218, 10.326], [2.368, 0.69, 12.847], [1.498, 8.148, 5.263], [10.365, 4.466, 8.851], [9.639, 1.625, 11.617], [6.758, 9.815, 5.632], [2.825, 8.132, 7.474], [5.884, 3.41, 9.82], [8.307, 6.558, 8.144], [2.994, 7.885, 5.866], [3.84, 8.04, 9.83], [2.818, 0.619, 10.088], [2.19, 2.252, 12.431], [8.932, 0.849, 6.683], [8.558, 5.27, 10.474], [9.318, 9.075, 5.365], [3.603, 5.219, 6.944], [0.397, 2.699, 6.935], [4.455, 2.186, 7.33], [5.073, 0.924, 6.493], [5.256, 4.522, 10.88], [0.328, 4.597, 11.469], [5.297, 2.321, 8.729], [10.45, 8.149, 7.473], [1.056, 3.74, 8.044], [1.838, 3.504, 13.38], [9.045, 8.014, 8.302], [8.076, 9.159, 7.724], [1.945, 5.873, 24.648], [9.002, 4.262, 17.498], [8.94, 5.873, 24.644], [0.351, 3.226, 20.611], [7.187, 7.499, 19.033], [3.619, 7.996, 20.588], [2.703, 10.349, 18.702], [6.878, 0.664, 20.642], [8.934, 3.063, 24.704], [1.939, 0.622, 24.654], [0.191, 1.914, 24.282], [0.195, 0.661, 22.698], [8.407, 2.385, 17.806], [8.947, 9.752, 23.184], [8.945, 0.624, 24.656], [0.191, 3.387, 22.896], [3.692, 7.162, 24.28], [6.162, 8.954, 14.414], [0.924, 9.131, 16.354], [5.442, 8.312, 24.707], [6.881, 6.12, 20.644], [5.438, 0.622, 24.64], [5.865, 3.33, 15.402], [7.2, 0.655, 22.698], [1.943, 4.5, 23.176], [9.286, 4.554, 21.008], [9.525, 6.248, 15.965], [2.431, 9.582, 21.072], [2.272, 5.438, 18.144], [-0.058, 9.476, 18.988], [8.938, 4.498, 23.178], [7.178, 5.909, 22.698], [0.14, 6.133, 20.475], [3.628, 0.795, 20.51], [9.879, 4.145, 13.967], [5.435, 4.502, 23.18], [1.945, 3.065, 24.705], [6.913, 5.059, 18.831], [1.942, 8.315, 24.706], [8.662, 9.968, 20.998], [1.71, 4.51, 21.173], [4.269, 1.827, 18.67], [7.197, 8.633, 22.895], [5.684, 4.545, 21.007], [5.438, 5.87, 24.658], [8.902, 7.365, 21.005], [3.68, 0.653, 22.693], [6.167, 7.258, 16.619], [5.443, 9.744, 23.177], [5.435, 3.063, 24.705], [9.636, 6.856, 18.765], [3.693, 8.629, 22.887], [5.208, 9.927, 20.954], [3.687, 1.913, 24.274], [8.008, 6.176, 17.473], [3.689, 3.377, 22.879], [4.067, 7.39, 14.698], [7.192, 7.162, 24.282], [0.195, 8.633, 22.885], [0.197, 5.91, 22.693], [7.185, 3.383, 22.885], [5.54, 3.453, 19.282], [0.195, 7.166, 24.276], [1.944, 9.751, 23.178], [3.697, 5.906, 22.696], [3.532, 0.95, 17.082], [1.568, 1.453, 17.14], [0.625, 4.644, 19.092], [7.188, 1.916, 24.276], [8.947, 8.313, 24.708], [6.503, 2.851, 17.287], [4.617, 4.917, 15.16], [9.226, 10.432, 14.708], [1.559, 8.397, 13.883], [7.217, 9.935, 18.974], [5.526, 10.272, 16.851], [4.514, 8.393, 18.748], [9.659, 9.567, 16.331], [6.972, 1.255, 14.913], [8.798, 8.648, 19.581], [1.714, 1.65, 20.244], [0.912, 0.648, 18.705], [7.441, 2.245, 19.572], [3.925, 4.535, 18.514], [10.056, 4.512, 15.856], [2.093, 6.826, 19.824], [10.063, 2.065, 19.121], [5.407, 10.506, 14.672], [9.007, 2.515, 15.674], [4.421, 1.914, 15.564], [5.717, 6.347, 14.845], [9.426, 0.577, 17.318], [8.338, 8.481, 17.089], [5.215, 0.732, 12.932], [6.051, 8.762, 17.849], [2.583, 8.231, 15.476], [5.371, 7.234, 21.007], [1.265, 4.523, 16.472], [5.278, 1.968, 20.852], [3.515, 9.9, 15.514]]}, "run_times": ["melt and quench of 2 cells with the learned potential PET-MAD, 64 runs (172 atoms): 2,566 to 5,999 s each on 4 vCPUs (AMD EPYC, Intel Xeon).", "r²SCAN relaxation, 128 runs (172 atoms): 135 to 1,030 s each on 16 vCPUs (AMD EPYC, Intel Xeon).", "HSE06 single point, 4 runs (172 atoms): 442 to 1,088 s each on 16 vCPUs (AMD EPYC, Intel Xeon)."]}